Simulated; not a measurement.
{"series": "on hydroxylated monoclinic ZrO₂(001), with 7.5 bridging OH per nm²: first TiL₄ binds at O–H and loses L as HL; and in this step H₂O replaces the grafted group's L with OH, releasing HL", "what_changes": "the ligand L", "about": "These values are gathered from the members' own records, and the series may have further members that aren't given here. A pair of members is compared in the methods that have both. The methods disagree on it if two put it in opposite orders, each by more than any stated margin, and it's otherwise too close to tell if one is within that margin. Signs are counted likewise. A percentage is null where the mean size is within the margin. Agreement between methods doesn't show that they're right.", "quantities": [{"quantity": "the barrier from the lowest earlier minimum on the surface to the saddle, in eV"}, {"quantity": "the largest rise on the whole way from the reactants to the products, any desorption included, in eV"}, {"quantity": "the saddle's energy from the gas, in eV"}, {"quantity": "the adsorption energy, in eV", "methods_and_checks": ["Plane-wave PAW DFT on slabs in VASP 6.6.1, with no zero-point terms. A learned potential proposed the structures, r²SCAN+rVV10 converged them, and any other method is a single point on those. This sort of step missed our check against measurements. Against 4 measured apparent activation energies, of silanes with silica's OH and of water with Al–CH₃, with zero-point terms added, r²SCAN+rVV10 was off by 0.27 eV on average (31% of their mean size), and too low in 2. On the same structures the error was 0.26 eV (30%) in HSE06-D3(BJ), 0.28 eV (33%) in rev-vdW-DF2, 0.48 eV (56%) in RPBE. Of 5 differences over 0.3 eV between those cases, r²SCAN+rVV10 had the right sign in 3, and was off by 0.45 eV (55%) on average. One reference was measured in supercritical CO₂, and one is our slope through two measured rates. No barrier of a metal precursor, or on a nitride, was checked. As a rough test of energies, one molecule's ligand exchanges in r²SCAN+rVV10 released this share of a whole cycle's measured heat, which includes the film's condensation: 72% for Al₂O₃. These checks, and any counts of repeated searches, are from calculations in our DFT code, another code. On our DFT code's structures for 81 cases, VASP's barriers and energies differed from that code's by a mean 0.016 eV in r²SCAN+rVV10 (1.4% of their mean size), by 0.009 eV or less in HSE06-D3(BJ) and RPBE (under 1%), and by 0.031 eV in rev-vdW-DF2 (3%). In the 38 quickest of 64 cases that were repeated whole, r²SCAN+rVV10's values differed by a median 0.013 eV (1%). But three of those searches ended with another path or site, and had values up to fourfold, or 1.5 eV, apart. RPBE has no dispersion term, so can put a state that dispersion binds, as it does a large adsorbed molecule, far too high. The methods' agreement is therefore also counted without it."], "agreement": {"margin": 0.03, "all methods but RPBE": {"on_each_pair's_order": {"agree": 3, "disagree": 0}}, "all methods": {"on_each_pair's_order": {"agree": 3, "disagree": 0}}, "HSE06-D3(BJ) against r²SCAN+rVV10": {"on_each_pair's_order": {"agree": 3, "disagree": 0}, "mean_difference": 0.123, "mean_absolute_difference_as_percent_of_the_mean_size": 11.5}, "rev-vdW-DF2 against r²SCAN+rVV10": {"on_each_pair's_order": {"agree": 3, "disagree": 0}, "mean_difference": 0.143, "mean_absolute_difference_as_percent_of_the_mean_size": 13.4}, "RPBE against r²SCAN+rVV10": {"on_each_pair's_order": {"agree": 3, "disagree": 0}, "mean_difference": 0.733, "mean_absolute_difference_as_percent_of_the_mean_size": 68.5}}}, {"quantity": "the reaction energy, in eV", "methods_and_checks": ["Plane-wave PAW DFT on slabs in VASP 6.6.1, with no zero-point terms. A learned potential proposed the structures, r²SCAN+rVV10 converged them, and any other method is a single point on those. This sort of step missed our check against measurements. Against 4 measured apparent activation energies, of silanes with silica's OH and of water with Al–CH₃, with zero-point terms added, r²SCAN+rVV10 was off by 0.27 eV on average (31% of their mean size), and too low in 2. On the same structures the error was 0.26 eV (30%) in HSE06-D3(BJ), 0.28 eV (33%) in rev-vdW-DF2, 0.48 eV (56%) in RPBE. Of 5 differences over 0.3 eV between those cases, r²SCAN+rVV10 had the right sign in 3, and was off by 0.45 eV (55%) on average. One reference was measured in supercritical CO₂, and one is our slope through two measured rates. No barrier of a metal precursor, or on a nitride, was checked. As a rough test of energies, one molecule's ligand exchanges in r²SCAN+rVV10 released this share of a whole cycle's measured heat, which includes the film's condensation: 72% for Al₂O₃. These checks, and any counts of repeated searches, are from calculations in our DFT code, another code. On our DFT code's structures for 81 cases, VASP's barriers and energies differed from that code's by a mean 0.016 eV in r²SCAN+rVV10 (1.4% of their mean size), by 0.009 eV or less in HSE06-D3(BJ) and RPBE (under 1%), and by 0.031 eV in rev-vdW-DF2 (3%). In the 38 quickest of 64 cases that were repeated whole, r²SCAN+rVV10's values differed by a median 0.013 eV (1%). But three of those searches ended with another path or site, and had values up to fourfold, or 1.5 eV, apart. RPBE has no dispersion term, so can put a state that dispersion binds, as it does a large adsorbed molecule, far too high. The methods' agreement is therefore also counted without it."], "agreement": {"margin": 0.03, "all methods but RPBE": {"on_each_pair's_order": {"agree": 3, "disagree": 0}}, "all methods": {"on_each_pair's_order": {"agree": 2, "disagree": 1}}, "HSE06-D3(BJ) against r²SCAN+rVV10": {"on_each_pair's_order": {"agree": 3, "disagree": 0}, "mean_difference": 0.08, "mean_absolute_difference_as_percent_of_the_mean_size": 19.5}, "rev-vdW-DF2 against r²SCAN+rVV10": {"on_each_pair's_order": {"agree": 3, "disagree": 0}, "mean_difference": 0.0167, "mean_absolute_difference_as_percent_of_the_mean_size": 4.1}, "RPBE against r²SCAN+rVV10": {"on_each_pair's_order": {"agree": 2, "disagree": 1}, "mean_difference": -0.44, "mean_absolute_difference_as_percent_of_the_mean_size": 113.8}}}]}